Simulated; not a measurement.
{"material": "a (001) superlattice of anatase TiO₂ and GeO₂, with 2 and 1 planes of cations in turn, stress-free", "wanted": "its energy against competing phases", "series": ["a (001) superlattice of anatase TiO₂ and GeO₂, stress-free: the number of planes of each changes", "a (001) superlattice of anatase TiO₂ and another oxide, with 2 and 1 planes of cations in turn, stress-free: that oxide changes", "a (hkl) superlattice of anatase TiO₂ and GeO₂, with 2 and 1 planes of cations in turn, stress-free: the layers' plane changes"], "method": "Plane-wave PAW DFT in VASP 6.6.1 (a patched build, r10), at 0 K and without spin, in a neutral periodic cell, Ti₈Ge₄O₂₄. It has a cutoff of 600 eV, mostly the GW potentials, a correction for Pulay stress, and 16 k-points, moved a quarter of a step off Γ. The learned potential PET-MAD searched for distortions from 34 shaken starts, and PBEsol relaxed its lowest 2 minima and went on from the lowest. Each functional relaxed the atoms and the lattice itself, and went on downhill wherever a vibration at Γ was unstable, alone or with a strain, whose stiffness was taken from the learned potential. So only distortions with this cell's period were tried. Each other phase has its own search and relaxations, in a cell and on a k-mesh of its own. HSE06's energies are for the r²SCAN+rVV10 structures, as PBEsol's on a fine k-mesh plus the hybrid's change from it on a coarse one.", "definitions": "A formula unit is that of the undoped host, TiO₂, with its share of any added or missing atoms. Energies have no zero-point or thermal part, and no surfaces. A cell's framework is the bonds of the cations on Ti's sites, up to 1.3 times each one's mean length. The cell counts as its phase while it keeps most of the ideal framework's bonds, gains few others, and keeps roughly its shape, so it may be tilted, distorted, or rebuilt around a dopant. Coordinations are Hoppe's effective ones. Other compounds of these elements, which weren't tried, may lie lower.", "known_errors": ["Against measurements, where the first method is judged by marks that were set beforehand.", "The enthalpy from undoped rutile to anatase, brookite and α-PbO₂-type TiO₂, in r²SCAN+rVV10, PBEsol, the LDA and HSE06: 3 changes are off by 169%, 287%, 240% and 305% of their mean size (mark 50%); the sign is right in 0, 0, 0 and 0 of 3 (mark 100%). That misses.", "No superlattice has a check against measurements.", "No energy of splitting has a check against measurements.", "In four cases, finer k-meshes moved these energies by up to 1.5 meV per formula unit (6% of that difference), and HSE06's by up to 4 meV (1% of that one).", "The learned potential slightly favours polar forms. Of the first 135 cells that were searched again from another seed, two ended lower, by 1 and 4 meV per formula unit. "], "a_formula_unit_could_split_into": {"anatase TiO₂": 0.667, "rutile GeO₂": 0.333}, "its energy over the compounds into which it could split, in meV per formula unit": {"r²SCAN+rVV10": 143.4, "PBEsol": 106.0, "LDA": 124.6, "HSE06": 114.6, "methods_agree_on_the_sign": "yes"}, "each_phase_in_r²SCAN+rVV10": {"anatase": {"space_group": "C2/c", "a_b_c_A": [3.719, 3.719, 9.609], "volume_per_formula_unit_A3": 33.22, "mean_bond_A_and_coordination": {"Ti": [1.941, 5.9], "Ge": [1.894, 6.0]}, "framework's_bonds": {"ideal": 72, "lost": 0, "new": 0}, "largest_shift_from_an_ideal_site_A": 0.12, "HSE06_gap_eV": 3.82}, "anatase TiO₂": {"space_group": "I4_1/amd", "a_b_c_A": [3.775, 3.775, 9.528], "volume_per_formula_unit_A3": 33.94, "mean_bond_A_and_coordination": {"Ti": [1.945, 6.0]}, "framework's_bonds": {"ideal": 48, "lost": 0, "new": 0}, "largest_shift_from_an_ideal_site_A": 0.0, "HSE06_gap_eV": 3.69}, "rutile GeO₂": {"space_group": "P4_2/mnm", "a_b_c_A": [4.404, 4.404, 2.875], "volume_per_formula_unit_A3": 27.87, "mean_bond_A_and_coordination": {"Ge": [1.887, 6.0]}, "framework's_bonds": {"ideal": 48, "lost": 0, "new": 0}, "largest_shift_from_an_ideal_site_A": 0.0, "HSE06_gap_eV": 3.77}}, "run_times": ["a search with the learned potential PET-MAD, 3 runs (24 to 36 atoms): 45 to 158 s each on 16 vCPUs (AMD EPYC).", "PBEsol relaxation in VASP, 3 runs (36 atoms): 522 to 1,001 s each on 32 vCPUs (AMD EPYC, Intel Xeon).", "PBEsol forces on displaced atoms in VASP, 4 runs (36 atoms): 688 to 1,486 s each on 32 vCPUs (AMD EPYC, Intel Xeon).", "r²SCAN+rVV10 relaxation in VASP, 3 runs (36 atoms): 693 to 2,175 s each on 32 vCPUs (AMD EPYC, Intel Xeon).", "PBEsol permittivity and Born charges by perturbation theory in VASP, 2 runs (36 atoms): 2,488 to 2,830 s each on 32 vCPUs (AMD EPYC, Intel Xeon).", "r²SCAN+rVV10 forces on displaced atoms in VASP, 5 runs (36 atoms): 793 to 2,134 s each on 32 vCPUs (AMD EPYC, Intel Xeon).", "r²SCAN+rVV10 forces on a crystal that slides across the grid in VASP, 4 runs (24 to 36 atoms): 154 to 745 s each on 16 vCPUs (AMD EPYC, Intel Xeon).", "r²SCAN+rVV10 relaxation under constant forces in VASP (36 atoms): 1,488 s on 32 vCPUs (AMD EPYC).", "r²SCAN+rVV10 levels on a fine mesh in VASP (36 atoms): 416 s on 32 vCPUs (AMD EPYC).", "PBEsol relaxation under constant forces in VASP (36 atoms): 367 s on 32 vCPUs (AMD EPYC).", "PBEsol levels on a fine mesh in VASP, 2 runs (36 atoms): 142 to 266 s each on 32 vCPUs (Intel Xeon).", "LDA relaxation in VASP (36 atoms): 546 s on 32 vCPUs (Intel Xeon).", "LDA forces on displaced atoms in VASP, 4 runs (36 atoms): 226 to 1,011 s each on 32 vCPUs (AMD EPYC, Intel Xeon).", "LDA permittivity and Born charges by perturbation theory in VASP (36 atoms): 2,067 s on 32 vCPUs (Intel Xeon).", "LDA relaxation under constant forces in VASP (36 atoms): 517 s on 32 vCPUs (AMD EPYC).", "LDA levels on a fine mesh in VASP (36 atoms): 225 s on 32 vCPUs (AMD EPYC).", "HSE06 single point in VASP, 3 runs (24 to 36 atoms): 485 to 1,643 s each on 32 vCPUs (AMD EPYC, Intel Xeon).", "dielectric-dependent hybrid single point in VASP (36 atoms): 1,337 s on 32 vCPUs (Intel Xeon).", "PBEsol relaxation in VASP, 4 runs (24 atoms): 164 to 215 s each on 16 vCPUs (AMD EPYC, Intel Xeon).", "PBEsol forces on displaced atoms in VASP, 2 runs (24 atoms): 558 to 584 s each on 16 vCPUs (AMD EPYC).", "r²SCAN+rVV10 relaxation in VASP, 4 runs (24 atoms): 640 to 1,412 s each on 16 vCPUs (AMD EPYC, Intel Xeon).", "PBEsol permittivity and Born charges by perturbation theory in VASP, 2 runs (24 atoms): 895 to 937 s each on 16 vCPUs (AMD EPYC).", "r²SCAN+rVV10 forces on displaced atoms in VASP, 3 runs (24 atoms): 676 to 924 s each on 16 vCPUs (AMD EPYC).", "LDA relaxation in VASP, 2 runs (24 atoms): 190 to 311 s each on 16 vCPUs (AMD EPYC, Intel Xeon).", "LDA forces on displaced atoms in VASP, 2 runs (24 atoms): 302 to 407 s each on 16 vCPUs (AMD EPYC).", "PBEsol levels on a fine mesh in VASP, 2 runs (24 atoms): 126 to 258 s each on 16 vCPUs (AMD EPYC, Intel Xeon)."]}